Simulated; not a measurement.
{"formula": "Ca2CuSn6", "space_group": "Amm2", "property": "Bader charges", "method": {"name": "r²SCAN, with Bader's analysis of the density", "program": "our DFT code", "known_error": "In our tests on over 100 crystals, our DFT code's and VASP's mean charges of an element differed by 0.01 e in the median, and by about 0.3 e at most, in perchlorates, where our DFT code's match a calculation with all the electrons."}, "notes": ["Sites are numbered by element in the order of the structure's list, and are given only where an element's atoms differ by 0.05 e or more.", "A Bader charge is not an oxidation state: in a salt it's usually smaller, and in an alloy it also counts how the atoms share the space.", "Our own script averages the atoms' charges, and gives any maximum of the density on a bond between two like atoms of a non-metal or metalloid to those atoms.", "Electrons between the atoms, as in an electride, count as an atom's unless the density has a maximum there.", "The values leave out spin–orbit coupling.", "The remaining notes are on the crystal's structure and ground state.", "r²SCAN puts grey tin, the reference for Sn, about 0.1 eV per atom too far below white tin, the metal (against the real difference in Mehl et al., arXiv:2010.07168). So a metal's formation energy can be about 0.1 eV too high for each Sn atom, as our fit to measured intermetallics also finds, with a wide scatter. That changes its energy above the hull only where elemental Sn is a competing phase."], "structure": {"cell": {"a": 4.482, "b": 4.432, "c": 23.971}, "sites": [["Ca", "2a", 0, 0, 0], ["Ca", "2a", 0, 0, 0.341], ["Cu", "2b", 0.5, 0, 0.5567], ["Sn", "2a", 0, 0, 0.6141], ["Sn", "2a", 0, 0, 0.7348], ["Sn", "2b", 0.5, 0, 0.1148], ["Sn", "2b", 0.5, 0, 0.2359], ["Sn", "2b", 0.5, 0, 0.4516], ["Sn", "2b", 0.5, 0, 0.8769]], "relaxed_in": "r²SCAN", "starting_structure": "a calculated one from the Alexandria database"}, "values": {"mean_charges_e": {"Ca": 1.38, "Cu": -0.47, "Sn": -0.38}, "charges_of_unlike_sites_e": {"Ca1": 1.41, "Ca2": 1.36, "Sn1": -0.12, "Sn2": -0.19, "Sn3": -0.1, "Sn4": -0.22, "Sn5": -0.88, "Sn6": -0.79}, "mean_basin_volumes_Å3": {"Ca": 15.2, "Cu": 18.3, "Sn": 31.5}}, "ground_state": {"method": "r²SCAN", "program": "our DFT code", "energy_above_hull_meV_per_atom": 39, "magnetic_order": "none"}, "run_times": {"this_property": ["Our DFT code, r²SCAN single point with Bader charges (9 atoms, 432 k-points): 59 s on 4 vCPUs (AMD EPYC)."]}}